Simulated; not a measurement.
{"formula": "HfZr2B6", "space_group": "P6/mmm", "property": "electron–phonon coupling and superconductivity", "method": {"name": "Harmonic phonons and their coupling to the electrons by linear response in PBEsol, with spin–orbit coupling, and then the isotropic Eliashberg equations, with an assumed μ* of 0.13, the conventional value (arXiv:cond-mat/9604124), which we take at the phonons' root mean square energy", "program": "dft", "known_error": "In our tests on 11 heavy superconductors it gave 0.4 to 3.4 times the measured transition temperatures, and typically 0.8 times."}, "notes": ["The mesh of phonons stands for a supercell 14 Å wide. The electrons' smearing of 0.4 eV, with which the phonons were calculated, can hide a weak charge-density wave. For the sums over the Fermi surface, the phonons and their coupling were interpolated onto a much denser mesh.", "A transition temperature of zero means that none was found down to 0.1 K.", "It's in PBEsol since we don't run r²SCAN's linear response with spin–orbit coupling."], "caution": "Some of these results are doubtful; see the notes after them.", "values": {"electron_phonon_coupling_lambda": 0.12, "lambda_by_the_element_that_moves": {"Hf": 0.02, "Zr": 0.04, "B": 0.06}, "three_lowest_branches_share_of_lambda_percent": 15, "most_strongly_coupled_share_of_the_zone_that_gives_half_of_lambda_percent": 37, "superconducting_temperature_K": 0.0, "superconducting_temperature_at_other_mu_star_K": {"0.10": 0, "0.16": 0}, "superconducting_temperature_anisotropic_K": 0.0, "sommerfeld_coefficient_with_phonon_enhancement_mJ_per_K2_per_mol_of_formula_units": 2.2, "states_of_both_spins_at_fermi_level_per_eV_per_atom": 0.09, "plasma_energy_eV": 4.4, "root_mean_square_fermi_speed_1e6_m_per_s": 0.91, "coupling_weighted_logarithmic_mean_phonon_energy_meV": 43, "coupling_weighted_root_mean_square_phonon_energy_meV": 57, "lambda_times_mean_square_phonon_energy_meV2": 380, "phonon_energy_below_which_half_of_lambda_lies_meV": 34, "highest_phonon_energy_meV": 100}, "structure": {"cell": {"a": 5.469, "c": 3.527}, "sites": [["Hf", "1a", 0, 0, 0], ["Zr", "2c", "1/3", "2/3", 0], ["B", "6k", 0.332, 0, 0.5]], "relaxed_in": "r²SCAN", "starting_structure": "a calculated one from the Alexandria database"}, "ground_state": {"method": "r²SCAN", "program": "dft", "energy_above_hull_meV_per_atom": 1, "magnetic_order": "none"}, "notes_on_the_results": {"notes": ["The values aren't for the structure given, but for the one to which it relaxes again in PBEsol without spin–orbit coupling, where its volume is 1.9% smaller.", "With an eighth of the points on the mesh for the Fermi surface, λ comes out 3% higher. The full mesh's density of states is within 3% of the converged one. The phonons' own mesh wasn't refined. At q = (0.5, 0, 0) and q = (0.5, 0, 0.5) in the reciprocal axes of the cell that is given, where a distortion would double the primitive cell, the phonons are merely interpolated, so an instability there could be missed."]}, "run_times": {"this_property": ["PBEsol single point, 2 runs (9 atoms): 5 s (175 k-points) and 12 s (1,134 k-points) on 4 vCPUs (Intel Xeon).", "PBEsol relaxation (9 atoms, 539 k-points, 5 steps): 11 s on 4 vCPUs (Intel Xeon).", "PBEsol+SOC DFPT electron–phonon coupling with its ground state, Boltzmann resistivity and Eliashberg equations (9 atoms, 288 k-points, 36-point q-mesh, 7,776-point fine k- and q-mesh): 36 min on 60 vCPUs (Intel Xeon).", "Together these used 36 vCPU-hours."]}}